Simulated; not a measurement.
{"formula": "ZnS", "space_group": "F-43m", "property": "a dopant's or impurity's charge states, levels and formation energy", "of": {"defect": "Na on Zn's site"}, "series": ["Guests on Zn's site in ZnS (F-43m)", "Na on Zn's site in different crystals"], "results": {"r²SCAN": {"method": {"name": "r²SCAN supercell at one k-point, searched from several starting structures in PBEsol, with more supplied afterwards, corrected for its size, and set against HSE06's band edges, with the energies of the states that are stable or nearly so from a larger supercell of 128 atoms", "program": "VASP 6.6.1 for the supercells and the alignment of the band edges, and our DFT code for the host's permittivities, gap in HSE06 and competing phases, with our own scripts for the search, the relaxations and the size correction", "known_error": "As it's run here, 23 levels of single acceptors were 0.20 eV from measured ones on average, or 48% of their mean depth, and mostly too deep. It gave no value for 1 more, which may be the harder ones. The tests of the method as it's run here weren't blind: the calculation, and our rules for which values count, were refined after results on those cases had been seen, though nothing was fitted to them. With earlier builds and no larger supercell, a blind test missed our pass mark on 15 acceptors, whose depths were 0.20 eV from measured ones on average (75% of the mean depth), and mostly too large. Formation energies were checked only for 8 interstitial 3d metals in Si, and were 0.43 eV (16%) from measured ones on average, and mostly too low.", "formation_energies": "They are VASP's, all raised by 0.06 eV, which is our DFT code's difference from it on single points at a charge of −1, each with its own elements. That is because VASP's PAW files here are lighter."}, "values": {"host_band_gap_in_HSE06_eV": 3.38, "stable_charges": [1, -1], "further_charges_may_be_stable": true, "transition_levels": [{"charges": "+1/-1", "above_valence_band_eV": 0.23, "below_conduction_band_eV": 3.15}], "formation_energy_with_fermi_level_at_valence_band_top_eV": {"+1": 1.73, "-1": 2.19}, "formation_energy_with_fermi_level_in_mid_gap_eV": 0.5, "growth_for_these_energies": {"favours_the_defect": "most", "chemical_potentials_from_elements_at_0_K_eV": {"Na": -1.94, "Zn": -1.88}, "in_equilibrium_with": ["solid NaS₂ from the Materials Project", "solid Na₄Zn₃S₅ from the Materials Project"]}}, "bader_charges": {"method": "Bader's partition of r²SCAN's density in our DFT code, on VASP's structures and spins, in units of e. They are usually much smaller than formal charges.", "by_the_cell's_charge": {"+1": {"guest": 0.85, "atom_that_it_replaces": 0.97, "nearest_neighbours": [{"element": "S", "count": 4, "mean_charge": -0.91, "in_the_perfect_crystal": -0.97}]}, "−1": {"guest": 0.82, "atom_that_it_replaces": 0.97, "nearest_neighbours": [{"element": "S", "count": 4, "mean_charge": -1.06, "in_the_perfect_crystal": -0.97}]}}}, "second_code": {"method": "Our DFT code repeated the stable states in r²SCAN as single points on VASP's structures and spins, with its own PAW files and its own energies of the elements. It then searched each for a lower electronic state, with the spin free and the atoms held. The structures, the band edges, any change in a larger supercell and any hydrogen-like estimate are taken from the first calculation, so those aren't checked.", "formation_energy_from_the_elements_in_mid_gap": {"VASP_eV": 0.38, "dft_eV": 0.43, "difference_as_percent": 14.8}, "search_by_charge": {"+1": "It found no state more than 0.05 eV lower.", "−1": "It found no state more than 0.05 eV lower."}}}, "HSE06": {"method": {"name": "HSE06 supercell at one k-point, with the atoms relaxed from where r²SCAN left them after a search in PBEsol, and from the structures that were supplied afterwards, and corrected for its size, with r²SCAN's changes of energy in a larger supercell of 128 atoms", "program": "Our DFT code, after the semilocal runs in VASP 6.6.1, with our own scripts for the search, the relaxations and the size correction", "known_error": "As it's run here, 22 levels of single acceptors were 0.12 eV from measured ones on average, or 29% of their mean depth. It gave no value for 2 more, which may be the harder ones. The tests of the method as it's run here weren't blind: the calculation, and our rules for which values count, were refined after results on those cases had been seen, though nothing was fitted to them."}, "values": {"host_band_gap_eV": 3.38, "stable_charges": [1, 0, -1], "transition_levels": [{"charges": "+1/0", "above_valence_band_eV": 0.2, "below_conduction_band_eV": 3.18, "doubt": "One of its states may have a widely spread carrier, so it is less sure"}, {"charges": "0/-1", "above_valence_band_eV": 0.36, "below_conduction_band_eV": 3.02, "doubt": "Its hole may be widely spread, which in so small a cell makes it too deep"}]}}, "DD-RSH-CAM": {"method": {"name": "DD-RSH-CAM supercell at one k-point, with the atoms relaxed from where r²SCAN left them after a search in PBEsol, and from the structures that were supplied afterwards, and corrected for its size, with r²SCAN's changes of energy in a larger supercell of 128 atoms", "program": "Our DFT code, after the semilocal runs in VASP 6.6.1, with our own scripts for the search, the relaxations and the size correction", "known_error": "As it's run here, 20 levels of single acceptors were 0.53 eV from measured ones on average, or 122% of their mean depth, and mostly too deep. We count that as a miss. It gave no value for 4 more, which may be the harder ones. The tests of the method as it's run here weren't blind: the calculation, and our rules for which values count, were refined after results on those cases had been seen, though nothing was fitted to them."}, "values": {"host_band_gap_eV": 4.09, "stable_charges": [1, -1], "further_charges_may_be_stable": true, "transition_levels": [{"charges": "+1/-1", "above_valence_band_eV": 0.68, "below_conduction_band_eV": 3.41}]}}}, "agreement": "The functionals r²SCAN, HSE06 and DD-RSH-CAM agree that this defect can turn positive (a donor level) or negative (an acceptor level), but not on its charges: in r²SCAN and DD-RSH-CAM it is stable at a charge of +1 and −1; in HSE06 at +1, 0 and −1. A level counts here however deep it is, and needn't dope the crystal. Further charges may be stable in r²SCAN and DD-RSH-CAM. The one level that can be compared is (+1/−1): r²SCAN and DD-RSH-CAM put it 7% and 17% of the way up their gaps, and differ by 10% of the gap. These results aren't independent: they share the structures that were supplied, the hybrids otherwise start from r²SCAN's structures and spins, or from each other's, and try no other charge, and r²SCAN takes HSE06's band edges.", "formation_energy_from_the_elements_in_mid_gap": {"about": "The guest comes from its element at 0 K, and any atom that it replaces returns to its own, so no compound limits their chemical potentials. The Fermi level is in the middle of HSE06's gap, and each method has its own lowest charge there. The elements have r²SCAN's structures and magnetic orders in each method, but for weak moments and moves worth under 0.05 eV, and any change that r²SCAN found in a larger supercell is added in each. Unless it's noted otherwise, the r²SCAN and rev-vdW-DF2 values are VASP's, shifted by our DFT code's difference from it on single points in r²SCAN. The HSE06 value comes from the same code and supercells as its levels, with no dispersion forces. The rev-vdW-DF2 value comes from single points in VASP on r²SCAN's structures and spins, at each charge within 0.5 eV of the lowest in r²SCAN. HSE06's and rev-vdW-DF2's formation energies haven't been checked against measurements.", "r²SCAN": {"program": "VASP, shifted towards our DFT code", "charge": -1, "energy_eV": 0.43}, "HSE06": {"program": "our DFT code", "charge": -1, "energy_eV": 0.7, "by_charge_with_fermi_level_at_valence_band_top_eV": {"+1": 1.83, "0": 2.03, "−1": 2.39}}, "rev-vdW-DF2": {"program": "VASP, shifted towards our DFT code", "charge": -1, "energy_eV": 0.52}, "agreement": {"on_the_sign": "they agree", "spread_eV": 0.27, "spread_as_percent_of_the_mean_size": 49}}, "explaining_quantities": {"about": "These are for the first supercell, and the charges that came out stable, except those whose energy is only an estimate. Each functional relaxes from the last one's structure, and stops once it's predicted to gain under 8 meV more (16 in r²SCAN, after its first step), so distances may be a few hundredths of an Å off its own minimum, or still the last one's. One k-point can split bonds that should be equal, by as much as 6% for a soft centre in a narrow gap, and so a splitting of that size doesn't show a real distortion. A guest's move off its site may be false too. Orbitals are Kohn–Sham ones at the supercell's one k-point, which misses the band edges, and count from that functional's own valence-band top with no correction for the cell's charge, so they aren't transition levels. The nearest atoms needn't all be bonded.", "host_band_edges_on_r²SCAN's_structure_with_the_mean_potentials_aligned": {"r²SCAN": {"valence_band_top_eV": 0.0, "conduction_band_bottom_eV": 2.7}, "HSE06": {"valence_band_top_eV": -0.45, "conduction_band_bottom_eV": 2.92}}, "host_static_permittivity_in_r²SCAN_principal_values": [8.5, 8.5, 8.5], "r²SCAN": {"moments_and_shares": "within VASP's atomic spheres", "nearest_atoms_of_the_replaced_atom_Å": {"S": [2.33, 2.33, 2.34, 2.34]}, "by_charge": {"+1": {"nearest_atoms_Å": {"S": [2.63, 2.63, 2.63, 2.77]}, "guest_off_its_site_Å": 0.65, "largest_move_of_a_host_atom_Å": 1.0, "the_cell's_moment_μB": 0, "highest_filled_orbital": {"eV": -0.12, "percent_on_the_guest": 0}, "lowest_empty_orbital": {"eV": 1.99, "percent_on_the_guest": 2}}, "-1": {"no_atom_moved_in_this_functional": true, "nearest_atoms_Å": {"S": [2.52, 2.52, 2.52, 2.53]}, "guest_off_its_site_Å": 0.03, "largest_move_of_a_host_atom_Å": 0.2, "the_cell's_moment_μB": 0, "highest_filled_orbital": {"eV": 0.09, "percent_on_the_guest": 0}, "lowest_empty_orbital": {"eV": 3.67, "percent_on_the_guest": 0}}}}, "HSE06": {"moments_and_shares": "Hirshfeld's and Voronoi's, in our DFT code", "nearest_atoms_of_the_replaced_atom_Å": {"S": [2.33, 2.33, 2.34, 2.34]}, "by_charge": {"+1": {"nearest_atoms_Å": {"S": [2.58, 2.58, 2.62, 2.72]}, "guest_off_its_site_Å": 0.56, "largest_move_of_a_host_atom_Å": 0.96, "the_cell's_moment_μB": 0, "highest_filled_orbital": {"eV": -0.15, "percent_on_the_guest": 0}, "lowest_empty_orbital": {"eV": 2.88, "percent_on_the_guest": 6}}, "0": {"nearest_atoms_Å": {"S": [2.52, 2.53, 2.55, 2.55]}, "guest_off_its_site_Å": 0.11, "largest_move_of_a_host_atom_Å": 0.28, "the_cell's_moment_μB": 1, "moment_on_the_guest_μB": 0.01, "highest_filled_orbital": {"eV": -0.08, "percent_on_the_guest": 0}, "lowest_empty_orbital": {"eV": 0.37, "percent_on_the_guest": 2}}, "-1": {"no_atom_moved_in_this_functional": true, "nearest_atoms_Å": {"S": [2.52, 2.52, 2.52, 2.53]}, "guest_off_its_site_Å": 0.03, "largest_move_of_a_host_atom_Å": 0.2, "the_cell's_moment_μB": 0, "highest_filled_orbital": {"eV": 0.05, "percent_on_the_guest": 2}, "lowest_empty_orbital": {"eV": 4.4, "percent_on_the_guest": 0}}}}, "DD-RSH-CAM": {"moments_and_shares": "Hirshfeld's and Voronoi's, in our DFT code", "nearest_atoms_of_the_replaced_atom_Å": {"S": [2.33, 2.33, 2.34, 2.34]}, "by_charge": {"+1": {"nearest_atoms_Å": {"S": [2.58, 2.58, 2.61, 2.73]}, "guest_off_its_site_Å": 0.6, "largest_move_of_a_host_atom_Å": 0.99, "the_cell's_moment_μB": 0, "highest_filled_orbital": {"eV": -0.15, "percent_on_the_guest": 0}, "lowest_empty_orbital": {"eV": 3.65, "percent_on_the_guest": 6}}, "-1": {"nearest_atoms_Å": {"S": [2.48, 2.48, 2.48, 2.48]}, "guest_off_its_site_Å": 0.02, "largest_move_of_a_host_atom_Å": 0.15, "the_cell's_moment_μB": 0, "highest_filled_orbital": {"eV": 0.06, "percent_on_the_guest": 2}, "lowest_empty_orbital": {"eV": 5.16, "percent_on_the_guest": 0}}}}}, "structure": {"host": {"relaxed_in": "r²SCAN", "relaxed_by": "our DFT code", "cell": {"a": 5.39}, "sites": [["Zn", "4a", 0, 0, 0], ["S", "4c", 0.25, 0.25, 0.25]], "starting_structure": "a measured one from the Crystallography Open Database"}, "defect_in_r²SCAN": {"supercell_vectors_Å": [[-8.085, 0.0, 8.085], [0.0, 8.085, 8.085], [-8.085, 8.085, 0.0]], "the_16_nearest_atoms_from_the_guest_by_charge_Å": {"+1": [["S", 1.14, 1.83, 1.5], ["S", -1.5, 1.83, -1.14], ["S", -1.75, -0.9, 1.74], ["S", 1.8, -1.08, -1.81], ["Zn", 2.71, -2.25, 0.19], ["Zn", -0.2, -2.25, -2.72], ["Zn", -0.25, -2.11, 2.98], ["Zn", -2.99, -2.11, 0.24], ["Zn", 2.53, 1.15, -2.54], ["Zn", 2.46, 0.59, 2.88], ["S", 1.12, -3.35, 1.48], ["S", -1.49, -3.35, -1.13], ["Zn", -2.88, 0.59, -2.47], ["Zn", -2.71, 0.84, 2.7], ["Zn", 2.41, 3.3, 0.3], ["Zn", -0.31, 3.29, -2.42]], "-1": [["S", 1.46, -1.44, -1.47], ["S", 1.44, 1.48, 1.44], ["S", -1.47, -1.44, 1.46], ["S", -1.46, 1.47, -1.46], ["Zn", 2.7, -2.68, -0.03], ["Zn", -0.03, -2.68, 2.7], ["Zn", 2.69, 0.05, 2.69], ["Zn", 0.01, -2.68, -2.71], ["Zn", -2.71, -2.68, 0.02], ["Zn", 2.69, 0.01, -2.71], ["Zn", -2.71, 0.01, 2.7], ["Zn", 0.01, 2.72, 2.69], ["Zn", -2.71, 0.04, -2.71], ["Zn", 2.69, 2.72, 0.02], ["Zn", -0.02, 2.73, -2.7], ["Zn", -2.7, 2.73, -0.02]]}}}, "notes": {"on all the methods": ["Charges from +3 to −1 were calculated, in a supercell of 54 atoms whose images lie 11.4 Å apart. There, at one mean-value k-point, away from Γ, VASP relaxed 32 defect structures with PBEsol, and then, with r²SCAN, the best at each charge that the defect held. A relaxation stops, often at its first step in the second functional, once it is predicted to gain under 4 meV more in the first or 8 meV in the second (16 after its first step), and that gain is counted. One that runs out of steps may have up to 50 meV left. The size correction (after Kumagai and Oba) uses a static permittivity of 8.5. Of the structures in PBEsol, 16 began from random distortions, at charges of +1 and −1, and twelve of these came to no usable end. Where PBEsol left other forms near the best there, the lowest few were relaxed in r²SCAN too. Last, one in PBEsol began from the best structure of a nearby charge. That stage found no clearly lower state that is counted. After all that, one more structure was supplied, since other runs of ours suggested a lower state or a further stable charge. At +1 there was one from a separate search of ours for the same defect, in r²SCAN and HSE06, whose moves of the atoms were copied from a wider supercell. That one was relaxed in r²SCAN in the first supercell and, if it was sound there, in the larger one, which decides. That lowered r²SCAN's own state by 0.36 eV at +1. No such find was supplied at other charges, whose changes in the larger supercell stay as they were.", "This Na has no valence electron left to give once the defect's charge is −1, so at +1 the further holes are on the host's atoms.", "Only the nearest neighbours are listed, so longer bonds may be left out.", "Every value leaves out spin–orbit coupling, which in r²SCAN narrows the host's gap by 0.02 eV (1%).", "The host was relaxed with its symmetry kept. On a coarser k-mesh that both codes took, VASP's gap with the supercell's PAW files differs from our DFT code's in HSE06 by −0.023 eV (−0.7%), and in DD-RSH-CAM by −0.018 eV (−0.4%).", "DD-RSH-CAM's share of exact exchange comes from the electronic permittivity in r²SCAN, and wasn't made self-consistent. Fitted to the screening in the random-phase approximation on r²SCAN's bands, its inverse range is 1.30 Å⁻¹.", "The search can still miss a lower structure. In 91 settled defects of a random sample, twelve further random starting structures at each charge that they held lowered the least energy at some Fermi level by over 0.1 eV in 11, in r²SCAN's first supercell. The median of those falls was 0.4 eV (17% of the gap), and the largest 1.9 eV. Counting unstable charges too, 27 of 424 states fell by over 0.1 eV. This record's values include no such further random structures.", "To scale any error here, 0.1 eV is 3% of this crystal's gap in HSE06. The tests and other runs of ours that the methods' notes cite mostly used earlier builds of the programs."], "on r²SCAN": ["Aligned by the mean electrostatic potential, HSE06's valence-band top lies 0.45 eV below r²SCAN's, and its conduction-band bottom 0.22 eV above r²SCAN's, whose gap is 2.70 eV with the supercell's settings. Unless it is said below, a deep level stays put while those edges move, so its depth changes by that edge's shift.", "With r²SCAN, VASP also relaxed the states that are stable or nearly so in a larger supercell, of 128 atoms whose images lie 15.2 Å apart, and corrected them likewise. That changed their energies by +0.18 eV at +1, +0.08 eV at 0 with the hole trapped and −0.08 eV at −1. The results include those changes, while the structures are the first cell's. Any other charge takes the change of the nearest one that was repeated without a trapped carrier. Counting from the valence-band top, the first cell alone gave (+1/0) unsettled at 0.10 eV; (0/−1) at 0.63 eV.", "The level (+1/−1) is where those two charges cross, but the charge 0 may be stable between them, since the search for a trapped hole found, as its lowest, one that has at most a quarter of its orbital on any one atom, and whose depth this method can't give. Such a carrier can still be a small polaron that one atom shares with its neighbours. By r²SCAN or r²SCAN+rVV10, with the self-interaction taken out, most that we examined had over two thirds of their orbital on seven atoms. The charge of +1 may not be stable at all, since the state at a charge of 0 may lie lower.", "At a charge of −1, it has 4 S at 2.52 Å, where Zn had 4 S at 2.33 Å. At a charge of +1, it has 4 S at 2.63 to 2.77 Å, where Zn had 4 S at 2.33 Å, and lies 0.6 Å off the site, and 2 S atoms have moved 0.8 to 1.0 Å off their sites, and two S have formed a bond of 2.13 Å.", "These further numbers aren't settled. At a charge of 0 the search for a trapped hole found one that is bound by 0.51 eV, but only 21% of it lies on its leading atom. The distortion that traps the hole costs 0.27 eV, so that its light would peak at 2.60 eV.", "With the Fermi level less than 1.19 eV below the conduction-band bottom its energy is below zero, so it would form until it had pushed the Fermi level back.", "The level (+1/−1) lies inside r²SCAN's own valence band, and would leave the gap if it moved with that edge to HSE06's. HSE06 often makes so wide a gap too narrow, by a few tenths of an eV or, in the widest, by over 2 eV, so levels may lie further from one edge or both than is given, and one just inside the true gap may be missed. The edges' error also passes into the formation energies of charged states, and of those with a shallow or localised carrier.", "The chemical potentials rest on energies at 0 K in r²SCAN, by our DFT code, of the elements, the host and any competing phases, each relaxed within its symmetry and searched for lower magnetic states in small cells. Those phases were picked from lists of known and predicted crystals by earlier calculations and learned potentials' estimates, so one may have been missed. Unmeasured cells that seem to be only the host with a little of the guest weren't counted.", "The potentials depend on a compound of which our lists have no measured structure. If it isn't really so stable, the defect would usually cost less."], "on HSE06": ["Our DFT code then relaxed the perfect cell and five of the defect's structures in HSE06, on the same lattice. The perfect cell's atoms hardly moved. The valence-band top is the perfect cell's highest level, moved by HSE06's step from its k-point to the true top, and the gap of 3.4 eV is HSE06's by our DFT code.", "A carrier is widely spread in the hybrid. In so small a cell such a hole's exchange with itself and the size correction tend to make its level too deep, and it may really be shallow.", "At each structure's end our DFT code searched for a lower electronic state, with the net spin free. The atoms were held in that search, so it can miss a state that is lower only once they have moved. For the states that count it found none more than 0.03 eV lower.", "Last, this hybrid relaxed the defect straight from each supplied structure. At +1 that gave the state that counts, whose gain on relaxing is from there.", "With r²SCAN, VASP also relaxed the states that are stable or nearly so in a larger supercell, of 128 atoms whose images lie 15.2 Å apart, and corrected them likewise. That changed their energies by +0.18 eV at +1, +0.08 eV at 0 and −0.08 eV at −1. HSE06 wasn't run in that cell, and its energies at those charges are given the same changes. Any other charge takes the change of the nearest one that was repeated without a trapped carrier. Where its own hole is spread and not trapped, that state takes the change of the one without it.", "As the Fermi level rises through the gap, the defect's charge goes from +1 to 0, then −1. (+1/0) lies 0.20 eV above the valence-band top and 3.18 eV below the conduction-band bottom. (0/−1) lies 0.36 eV above the valence-band top and 3.02 eV below the conduction-band bottom.", "Counting from the valence-band top, the study from r²SCAN's energies, in the same gap, has (+1/−1) unsettled at 0.23 eV.", "At a charge of −1, it has 4 S at 2.52 Å, where Zn had 4 S at 2.33 Å. At a charge of 0, with one unpaired electron and 48% of the atoms' spin on three S, it has 4 S at 2.52 to 2.55 Å, where Zn had 4 S at 2.33 Å. At a charge of +1, it has 4 S at 2.58 to 2.72 Å, where Zn had 4 S at 2.33 Å, and lies 0.6 Å off the site, and 2 S atoms have moved 0.8 to 1.0 Å off their sites, and two S have formed a bond of 2.12 Å.", "The defect's own relaxation in HSE06 gained 0.07 eV at +1, 0.01 eV at 0 and 0.00 eV at −1. At a charge of 0 a carrier has a wide orbital, which in so small a cell gains up to 0.12 eV too much by exchange with itself, so it may be bound that much less. At a charge of 0 the hybrid started from a structure that may spread the hole too far in so polar a crystal, so its level may be deeper.", "The following capture's numbers are only for information, and aren't settled, since a carrier has a wide orbital, which so small a cell confines. At a charge of 0 the defect can capture an electron from the conduction-band bottom, which frees 3.02 eV. The atoms then move, by 1.4 amu^½ Å in mass-weighted distance, and give 0.15 eV to phonons, so the emission peaks at 2.86 eV. Of that relaxation, 0.09 eV is the correction for the cell's size, mostly for the ions' polarisation beyond it. The motion and its forces are only those within the cell. They relax too little within the cell for the phonons' energy to be told from noise, but by a classical estimate the band is 0.21 eV wide at half its height at 300 K. As it came, that energy is 27 meV, for a Huang–Rhys factor of 5.6, which is only for information. The two states' parabolas cross 13.3 eV up, which is the classical barrier to capture without light. Any error in HSE06's gap passes into these energies.", "The charge 0 is stable by only 0.08 eV, which is within this method's error, so it may not be stable at all. HSE06 often makes so wide a gap too narrow, by a few tenths of an eV or, in the widest, by over 2 eV, so levels may lie further from one edge or both than is given, and one just inside the true gap may be missed."], "on DD-RSH-CAM": ["Our DFT code then relaxed the perfect cell and five of the defect's structures in DD-RSH-CAM, on the same lattice. The perfect cell's atoms hardly moved. The valence-band top is the perfect cell's highest level, moved by DD-RSH-CAM's step from its k-point to the true top, and the gap of 4.1 eV is DD-RSH-CAM's by our DFT code. DD-RSH-CAM's share of exact exchange falls from 100% at short range to 18% at long range, which is the inverse of the crystal's electronic permittivity, and is half way between at 0.4 Å.", "At each structure's end our DFT code searched for a lower electronic state, with the net spin free. The atoms were held in that search, so it can miss a state that is lower only once they have moved. For the states that count it found none more than 0.03 eV lower.", "Last, this hybrid relaxed the defect straight from each supplied structure. At +1 that gave the state that counts, whose gain on relaxing is from there.", "With r²SCAN, VASP also relaxed the states that are stable or nearly so in a larger supercell, of 128 atoms whose images lie 15.2 Å apart, and corrected them likewise. That changed their energies by +0.18 eV at +1, +0.08 eV at 0 and −0.08 eV at −1. DD-RSH-CAM wasn't run in that cell, and its energies at those charges are given the same changes. Any other charge takes the change of the nearest one that was repeated without a trapped carrier. Where its own hole is spread and not trapped, that state takes the change of the one without it.", "As the Fermi level rises through the gap, the defect's charge goes from +1 to −1. (+1/−1) lies 0.68 eV above the valence-band top and 3.41 eV below the conduction-band bottom. It takes more than one electron at once, but there the charge 0 lies 0.02 eV higher, so near that a negative U isn't shown.", "Counting from the valence-band top, the study from r²SCAN's energies, in HSE06's gap of 3.4 eV, has (+1/−1) unsettled at 0.23 eV.", "At a charge of −1, it has 4 S at 2.48 Å, where Zn had 4 S at 2.33 Å. At a charge of +1, it has 4 S at 2.58 to 2.73 Å, where Zn had 4 S at 2.33 Å, and lies 0.6 Å off the site, and 2 S atoms have moved 0.8 to 1.0 Å off their sites, and two S have formed a bond of 2.10 Å.", "The defect's own relaxation in DD-RSH-CAM gained 0.11 eV at +1, 0.05 eV at 0 and 0.01 eV at −1.", "The following capture's numbers are only for information, and aren't settled, since one of its two states isn't counted as stable. At a charge of 0 the defect can capture an electron from the conduction-band bottom, which frees 3.44 eV. Its luminescence isn't settled, since a carrier has a wide orbital, which in so small a cell gains too much by exchange with itself, so these numbers are only for information. The atoms then move, by 2.7 amu^½ Å in mass-weighted distance, and give 0.28 eV to phonons, so the emission peaks at 3.16 eV. Of that relaxation, 0.10 eV is the correction for the cell's size, mostly for the ions' polarisation beyond it. The motion and its forces are only those within the cell. By the forces that set off that motion, the phonons' mean energy is 28 meV, and so the Huang–Rhys factor is 10. That makes the band 0.21 eV wide at half its height in the cold, and 0.30 eV at 300 K. The two states' parabolas cross 8.8 eV up, which is the classical barrier to capture without light. Any error in DD-RSH-CAM's gap passes into these energies. This capture is at the level (0/−1), 0.66 eV above the valence-band top and 3.44 eV below the conduction-band bottom. That isn't among the levels above, since the state at a charge of 0 misses being stable by 0.02 eV where it comes nearest. In that state, with one unpaired electron and 54% of the atoms' spin on two S, it has 4 S at 2.51 to 2.57 Å, where Zn had 4 S at 2.33 Å."]}, "run_times": ["HSE06 single point, with a search for lower states, in our DFT code, 2 runs (54 atoms): 135 to 152 s each on 8 vCPUs (AMD EPYC, Intel Xeon).", "HSE06 relaxation, with a search for lower states, in our DFT code, 5 runs (54 atoms): 72 to 502 s each on 8 vCPUs (AMD EPYC, Intel Xeon).", "HSE06 band edges of the host in our DFT code (2 atoms): 4 s on 16 vCPUs (AMD EPYC).", "DD-RSH-CAM single point, with a search for lower states, in our DFT code (54 atoms): 184 s on 8 vCPUs (AMD EPYC).", "DD-RSH-CAM relaxation, with a search for lower states, in our DFT code, 5 runs (54 atoms): 77 to 883 s each on 8 vCPUs (AMD EPYC, Intel Xeon).", "DD-RSH-CAM band edges of the host in our DFT code (2 atoms): 7 s on 16 vCPUs (AMD EPYC).", "HSE06 relaxation, with a search for lower states, in our DFT code (54 atoms): 16 s on one H100.", "DD-RSH-CAM relaxation, with a search for lower states, in our DFT code (54 atoms): 22 s on one H100.", "DD-RSH-CAM single point, with a search for lower states, in our DFT code (54 atoms): 20 s on one H100.", "HSE06 single point of a reference in our DFT code, 2 runs (1 to 2 atoms): 14 to 15 s each on 8 vCPUs (AMD EPYC).", "r²SCAN single point, with a search for lower states, in our DFT code, 3 runs (54 atoms): 25 to 62 s each on 8 vCPUs (AMD EPYC, AMD EPYC 9755, Intel Xeon).", "r²SCAN single point of a reference in our DFT code, 2 runs (1 to 2 atoms): 3 to 6 s each on 8 vCPUs (AMD EPYC)."]}